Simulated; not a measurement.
{"formula": "ZnTiO3", "space_group": "R-3", "property": "point defect", "of": {"defect": "interstitial O"}, "method": {"name": "r²SCAN supercell at one k-point, searched from several starting structures in PBEsol, relaxed in VASP, given its energies by single points in our DFT code, corrected for its size, and set against HSE06's band edges, with VASP's changes of energy in a larger supercell of 190 atoms", "program": "VASP 6.6.1 for the supercells' structures, with our DFT code for their energies, our DFT code for the band edges and the permittivity, and pydefect 0.10.1 for the correction", "known_error": "This sort of defect wasn't checked systematically, but donors' levels deeper than 0.1 eV were 0.4 eV from measured ones on average, and anion vacancies' 0.6 eV; formation energies were 0.5 eV off for Schottky and Frenkel pairs, nearly all in halides, and a like calculation of neutral oxygen vacancies was 0.8 eV off; those tests had no larger supercell. All those tests but the oxygen vacancies' had VASP's energies for the supercells, and not our DFT code's. The cells weren't relaxed again in our DFT code, which would usually change the energies only slightly. A capture's relaxation and emission peak are more sensitive to that."}, "notes": ["Charges from +2 to −2 were calculated, in a supercell of 80 atoms whose images lie 10.1 Å apart. There, at one mean-value k-point, away from Γ, VASP relaxed 26 defect structures with PBEsol, and then, with r²SCAN, the best at each charge that the defect held. A relaxation stops, often at its first step in the second functional, once it is predicted to gain under 4 meV more in the first or 8 meV in the second, and that gain is counted. One that runs out of steps may have up to 50 meV left. The size correction (after Kumagai and Oba) uses a static permittivity of 20 to 26 by axis.", "The remaining notes are on the crystal's structure and ground state.", "In a wide-gap oxide of Ti, V, Nb, Ta, Mo or W, the gap in r²SCAN is typically 0 to 15% below the measured edge of absorption, by our tests."], "caution": "Some of these results are doubtful; see the notes after them.", "structure": {"cell": {"a": 5.071, "c": 13.874}, "sites": [["Zn", "6c", 0, 0, 0.1395], ["Ti", "6c", 0, 0, 0.3542], ["O", "18f", 0.0163, 0.3702, 0.9209]], "relaxed_in": "r²SCAN", "starting_structure": "a calculated one from the Materials Project"}, "values": {"host_band_gap_eV": 4.77, "stable_charges": [2, 1, 0, -2], "transition_levels": [{"charges": "+2/+1", "above_valence_band_eV": 0.6, "below_conduction_band_eV": 4.17}, {"charges": "+1/0", "above_valence_band_eV": 1.16, "below_conduction_band_eV": 3.61}, {"charges": "0/-2", "above_valence_band_eV": 2.68, "below_conduction_band_eV": 2.09}], "formation_energy_with_fermi_level_at_valence_band_top_eV": {"+2": 1.24, "+1": 1.84, "0": 2.99, "-1": 6.25, "-2": 8.36}, "formation_energy_with_fermi_level_in_mid_gap_eV": 2.99, "growth_for_these_energies": {"favours_the_defect": "most", "chemical_potentials_from_elements_at_0_K_eV": {"O": -1.1}, "in_equilibrium_with": ["the phases into which the crystal would decompose, in its place", "O₂ gas at 1000 K and 1 bar"]}, "opposite_growth": {"chemical_potentials_from_elements_at_0_K_eV": {"O": -3.27}, "in_equilibrium_with": ["the phases into which the crystal would decompose, in its place", "elemental Zn", "solid ZnO from the Materials Project"], "adds_to_formation_energy_eV": 2.17}, "unpaired_electrons": {"+2": null, "+1": 1, "0": 0, "-2": 0}, "capture_of_a_carrier": {"charge_before": 1, "captures": "electron", "zero_phonon_line_eV": 3.61, "relaxation_energy_eV": null, "mean_phonon_energy_meV": null, "huang_rhys_factor": null, "classical_barrier_to_nonradiative_capture_eV": null, "emission_peak_if_radiative_eV": null, "emission_width_at_300_K_eV": null}}, "ground_state": {"method": "r²SCAN", "program": "our DFT code", "energy_above_hull_meV_per_atom": 9, "magnetic_order": "none"}, "notes_on_the_results": {"notes": ["Aligned by the mean electrostatic potential, HSE06's valence-band top lies 0.78 eV below r²SCAN's, and its conduction-band bottom 0.54 eV above r²SCAN's, whose gap is 3.45 eV with the supercell's settings. Unless it is said below, a deep level stays put while those edges move, so its depth changes by that edge's shift.", "The formation energies and levels are from single points in our DFT code with r²SCAN, at the same k-point, on the structures that VASP relaxed: the perfect cell's and the defect's at charges of +2, +1, 0, −1 and −2. The elements' energies are our DFT code's too, as the chemical potentials are. The structures, the spins, the orbitals that decide which states count, the changes in the larger supercell and the relaxation that follows a capture are VASP's. So are r²SCAN's own gap and band edges above, and the energy by which the perfect crystal traps a carrier, which therefore compares only roughly with the energies here.", "With r²SCAN, VASP also relaxed the states that are stable or nearly so in a larger supercell, of 190 atoms whose images lie 13.6 Å apart, and corrected them likewise. That changed their energies by +0.12 eV at +2, +0.02 eV at +1, −0.01 eV at 0, +0.04 eV at −1 and +0.02 eV at −2. The results include those changes, while the structures, the relaxation that follows a capture and any other state's energy are the first cell's. Counting from the valence-band top, the first cell alone gave (+2/+1) at 0.69 eV; (+1/0) at 1.19 eV; (0/−2) at 2.67 eV.", "The level (0/−2) takes more than one electron at once (negative U), and there the charge −1 lies 0.58 eV higher.", "At a charge of −2, it has 2 Ti at 1.80 Å. At a charge of 0, it has 1 O at 1.46 Å. At a charge of +1, with one unpaired electron and 68% of the atoms' spin on two O, it has 1 O at 1.36 Å. At a charge of +2, it has 2 O at 1.48 Å.", "These energies put the crystal 9 meV per atom above its competing phases of other formulas, which is within the functional's error, so it is taken as level with them, which narrows the chemical potentials' range or fixes them. From its element at 0 K, whatever else that would form, it costs 1.10 eV less.", "At a charge of +1 the defect can capture an electron from the conduction-band bottom, which frees 3.61 eV. The energy that the atoms then give to phonons is too sensitive to the small forces that were left on the initial structure, so it isn't given, and nor is what follows from it. Any error in HSE06's gap passes into these energies. The electron is taken from its band's edge, though by this method it first traps itself in this crystal, by 0.50 eV, which would lower the zero-phonon line by as much.", "The spin isn't settled, since in the first supercell, with two unpaired electrons the charge of +2 lies only about 0.06 eV higher than with none.", "O₂ is taken as no richer than at 1000 K and 1 bar, and all else is at 0 K. With the Fermi level less than 0.59 eV below the conduction-band bottom its energy is below zero, so it would form until it had pushed the Fermi level back.", "The level (+2/+1) lies inside r²SCAN's own valence band, and would leave the gap if it moved with that edge to HSE06's. Each charge's spin was chosen at a k-point that splits degenerate levels, and in PBEsol unless another came close there, so a higher one may be the true one. Only its likeliest places were calculated, so a lower one may have been missed. Only the nearest neighbours are listed, so longer bonds may be left out. In such a compound of Ti, HSE06's gap may be too wide as well as too narrow, and the levels' depths err with it. The edges' error also passes into the formation energies of charged states, and of those with a shallow or localised carrier.", "The remaining notes are on the crystal's structure and ground state.", "Only estimates put some other structures of this formula higher, so one may still be lower. They rest partly on a stored DFT result in our DFT code's r²SCAN, and partly on structures that a learned potential relaxed, and DFT didn't."]}, "run_times": {"this_property": ["Our DFT code, r²SCAN single point, 7 runs: from 4 s (10 atoms, 98 k-points) to 2.4 min (81 atoms, 1 k-point, spin-polarised, charged cell) on 4 vCPUs, summing to 9.1 min.", "Our DFT code, HSE06 single point with band energies (10 atoms, 4×4×4 k-mesh, bands at 4 k-points): 33 s on 16 vCPUs (AMD EPYC).", "Our DFT code, r²SCAN single point with band energies (10 atoms, 6×6×6 k-mesh, bands at 4 k-points): 7 s on 4 vCPUs (AMD EPYC).", "Our DFT code, r²SCAN DFPT Γ-point phonons, permittivity and Born charges with their ground state (10 atoms, 98 k-points, further k-points of its own for the field's response): 13 s on 16 vCPUs (AMD EPYC).", "pydefect, finite-size charge corrections, 28 runs: 2 to 5 s each on 4 vCPUs, summing to 87 s.", "Its runs, timed or not, include those on the perfect crystal, and any on an element, but not those behind its hull of competing phases."]}}